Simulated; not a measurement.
{"formula": "Ti3Ta", "space_group": "Cmcm", "property": "Bader charges", "method": {"name": "r²SCAN, with Bader's analysis of the density", "program": "our DFT code", "known_error": "In our tests on over 100 crystals, our DFT code's and VASP's mean charges of an element differed by 0.01 e in the median, and by about 0.3 e at most, in perchlorates, where our DFT code's match a calculation with all the electrons."}, "notes": ["Sites are numbered by element in the order of the structure's list, and are given only where an element's atoms differ by 0.05 e or more.", "A Bader charge is not an oxidation state: in a salt it's usually smaller, and in an alloy it also counts how the atoms share the space.", "Our own script averages the atoms' charges, and gives any maximum of the density on a bond between two like atoms of a non-metal or metalloid to those atoms.", "Electrons between the atoms, as in an electride, count as an atom's unless the density has a maximum there.", "The values leave out spin–orbit coupling."], "structure": {"cell": {"a": 5.634, "b": 10.514, "c": 4.722}, "sites": [["Ti", "4c", 0, 0.0667, 0.25], ["Ti", "8g", 0.2496, 0.3188, 0.25], ["Ta", "4c", 0, 0.5714, 0.25]], "relaxed_in": "r²SCAN", "starting_structure": "a calculated one from the Open Quantum Materials Database"}, "values": {"mean_charges_e": {"Ti": 0.57, "Ta": -1.7}, "charges_of_unlike_sites_e": {"Ti1": 0.48, "Ti2": 0.61}, "mean_basin_volumes_Å3": {"Ti": 14.2, "Ta": 27.3}}, "ground_state": {"method": "r²SCAN", "program": "our DFT code", "energy_above_hull_meV_per_atom": 86, "magnetic_order": "none"}, "run_times": {"this_property": ["Our DFT code, r²SCAN single point with Bader charges (8 atoms, 720 k-points): 68 s on 4 vCPUs (Intel Xeon)."]}}